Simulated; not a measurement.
{"step": "CH2NH* → CH2* + NH*", "face": "CoSi₂(111)", "about": "Part of a network of reactions for the thermal atomic layer deposition of CoSi2 on itself. The slab was cut from the crystal at rev-vdW-DF2's lattice (a = 5.349 Å), and is 10.7 Å thick, with its lowest 50% of atoms held and Si outermost. In rev-vdW-DF2 it had the lowest surface energy of 18 endings of 9 low-index faces that aren't polar, each in its smallest cell, at chemical potentials midway between those of the film's equilibria with its two neighbouring solids. In rev-vdW-DF2's tests of this slab with Cl, CO and an adatom, a finer k-mesh than the energies' moved an energy of adsorption by up to 0.02 eV (1.6%), a wider cell (where the site was the same) by 0.01 eV (1.2%), and more held layers by 0.09 eV (7.5%), where the percentages are of those energies' mean size.", "method": "Plane-wave PAW DFT in our DFT code. rev-vdW-DF2 made the structures and vibrations, from starts that learned potentials proposed, and r²SCAN+rVV10, optB88-vdW and RPBE are single points on those structures. optB88-vdW is close kin to rev-vdW-DF2, so their agreement shows little, and RPBE has no dispersion, so it binds large fragments too weakly. A star marks what is adsorbed. Each fragment is alone in its cell on a clean face, where a film that grows is crowded and rough. Energies are electronic, with no zero-point energy unless they say so. The slab is Co36Si72, with its lowest 54 atoms held, in a cell of 1.12 nm² by 27.5 Å, with a dipole correction. Its k-mesh is 2×2 shifted for structures and 3×3 shifted for energies, which are extrapolated from a Gaussian smearing of 0.2 eV. Each energy had a search for lower electronic states. rev-vdW-DF2's also tested for a magnet, and the other methods have spin only where it found one. Wavenumbers are with the slab held still, so by the reduced mass the stretch of a bond to one of its atoms is too low, by up to about half where that atom is much the lighter. Reactants and products are each at their lowest found, and apart, from runs that aren't among those timed here. Free molecules and solids were relaxed in rev-vdW-DF2 too, in cells and meshes of their own, and each method has one cutoff for them and the slab. Atoms count as bonded within 1.22 times the sum of their covalent radii plus 0.1 Å, and hollows of different stacking aren't told apart.", "search": "The learned potential PET-MAD began 18 scans and 40 guesses with the bonds half made, and refined the lowest, which it also tried at 24 other places. Another learned potential climbed from 32 copies of the lowest tops. DFT tried 1 of the lowest paths, and a lower one may exist. Moves between sites and conformers are taken to be faster than the step. One calculator jumped between all these structures, which is the likely cause of any warning on its trajectory's energy.", "known_errors": ["Against 15 barriers of small molecules on Ru, Rh, Ir and NiAl, derived from measurements (three are those of functionals that match molecular beams, one of them RPBE), the mean absolute error was 0.41 eV (46% of the mean size) in rev-vdW-DF2, 0.50 (55%) in r²SCAN+rVV10, 0.35 (39%) in optB88-vdW and 0.16 (18%) in RPBE. On average rev-vdW-DF2 put the 7 from the gas 0.56 eV (77%) too low, the 5 splittings on the surface 0.29 eV (31%) too low and the 3 recombinations 0.28 eV (22%) too high. In rev-vdW-DF2, 29 differences between them of over 0.2 eV (0.87 on average) were 58% off, and 86% had the right sign. So rev-vdW-DF2 missed our pass mark (0.2 eV and 25%, with differences under 50% off and 85% right in sign). RPBE met it. Trends between faces are barely tested. No measured case had a halogen, a precursor or a large ligand, or was on Mo or a silicide.", "A random 162 steps were searched again on PET-MAD alone, about three times as hard and from another seed. In rev-vdW-DF2 its top was over 0.1 eV lower (about 14% of a typical barrier) in 24, and that much higher in 11. Only 10 of the lower ones were converged saddles that lead to the products, and those were at most 0.5 eV lower.", "As a test of the program alone, VASP made r²SCAN+rVV10 single points on the same structures for 1099 steps of smaller fragments without spin. Its barriers differed from our DFT code's by a mean 0.004 eV (0.6% of their mean size), and by at most 0.03."], "outcome": "The top is a saddle that was converged on DFT's forces, with a negative curvature along its mode. DFT relaxations from its two sides gave the structures before and after it. Those could stop at 0.05 eV/Å, so either may be a shelf and no true minimum.", "top_above_the_reactants_eV": {"rev-vdW-DF2": 1.1, "r²SCAN+rVV10": 1.08, "optB88-vdW": 1.1, "RPBE": 1.12, "range": "0.04 eV, 4% of their mean size (0.02 eV without RPBE)"}, "top_above_the_free_molecule_eV": {"rev-vdW-DF2": -0.52, "r²SCAN+rVV10": -0.82, "optB88-vdW": -0.48, "RPBE": 0.23, "range": "1.05 eV, 205% of their mean size (0.34 eV without RPBE)", "signs": "differ, but only by RPBE's"}, "reaction_energy_eV": {"rev-vdW-DF2": 0.3, "r²SCAN+rVV10": 0.39, "optB88-vdW": 0.25, "RPBE": 0.26, "range": "0.14 eV, 47% of their mean size (0.14 eV without RPBE)", "signs": "agree"}, "rates": {"about": "By transition-state theory, at kT/h over the highest in free energy of the top and the two sides, with no tunnelling, diffusion or count of equivalent paths. Where two fragments meet, a constant is per site, and is to be multiplied by both coverages. The adsorbate's atoms vibrate harmonically on a rigid slab, with imaginary modes and those under 50 cm⁻¹ raised to that, which understates the entropy of what is loosely bound.", "°C": [200, 300, 400], "forward": {"rev-vdW-DF2_zero_point_change_to_the_top_eV": -0.11, "rev-vdW-DF2_prefactor_over_the_top_at_300_°C_per_s": "1.3e+13", "log10_rate_constant_per_s": {"rev-vdW-DF2": [2.4, 4.4, 5.7], "r²SCAN+rVV10": [2.6, 4.5, 5.9], "optB88-vdW": [2.4, 4.4, 5.7], "RPBE": [2.3, 4.3, 5.7], "range": [0.3, 0.2, 0.2], "range_without_RPBE": [0.2, 0.1, 0.2]}}, "backward": {"rev-vdW-DF2_zero_point_change_to_the_top_eV": -0.03, "rev-vdW-DF2_prefactor_over_the_top_at_300_°C_per_s": "7.0e+12", "log10_rate_constant_per_s": {"rev-vdW-DF2": [4.6, 6.0, 7.1], "r²SCAN+rVV10": [5.7, 7.0, 7.9], "optB88-vdW": [4.0, 5.6, 6.7], "RPBE": [4.0, 5.6, 6.7], "range": [1.7, 1.4, 1.2], "range_without_RPBE": [1.7, 1.4, 1.2]}}, "from_the_gas": {"about": "Of an ideal gas that is trapped at every collision, and then either leaves or takes this step, on 15 sites a nm².", "collisions_per_site_and_s_at_10_Pa": [15000.0, 14000.0, 13000.0], "log10_chance_per_collision": {"rev-vdW-DF2": [0.0, -0.3, -0.7], "r²SCAN+rVV10": [0.0, 0.0, 0.0], "optB88-vdW": [-0.1, -0.5, -1.0], "RPBE": [-7.1, -6.6, -6.2], "range": [7.1, 6.6, 6.2], "range_without_RPBE": [0.1, 0.5, 1.0]}}}, "in_rev-vdW-DF2": {"apart": {"CH2NH*": "C to 1 Si; N to 1 Co and 1 Si", "CH2*": "C to 1 Co and 1 Si", "NH*": "N to 1 Co and 2 Si"}, "along_the_path": {"before": {"eV_against_the_top_on_the_structures_mesh": -1.02, "parting_C1–N4_Å": 1.42, "bonded": "C to 1 Co and 1 Si; N to 1 Co and 1 Si"}, "top": {"eV_against_the_top_on_the_structures_mesh": 0.0, "parting_C1–N4_Å": 2.14, "bonded": "C to 1 Co and 1 Si; N to 1 Co and 1 Si"}, "after": {"eV_against_the_top_on_the_structures_mesh": -0.1, "parting_C1–N4_Å": 2.52, "bonded": "C to 1 Co and 1 Si; N to 1 Co and 1 Si"}}, "at_the_top": {"bonds_to_the_slab_Å": {"C1–Si(s)": [1.86], "C1–Co(s)": [2.12], "N4–Si(s)": [1.72], "N4–Co(s)": [1.98]}, "own_bonds_Å": {"C1–H2": 1.09, "C1–H3": 1.09, "N4–H5": 1.03}, "bader_charge_e": -1.62, "bader_charges_e": {"C1": -0.75, "H2": 0.08, "H3": 0.06, "N4": -1.38, "H5": 0.38}, "work_function_eV": {"clean": 5.15, "with_it": 4.8}, "d_band_centre_of_the_bonded_atoms_when_clean_eV": -1.26, "largest_move_of_a_slab_atom_Å": 0.35, "wavenumbers_cm-1": "233i 174 240 328 502 577 665 685 812 863 911 1329 3005 3093 3377", "structure_Å": "C1 0.00 0.00 1.44; H2 0.56 0.71 2.06; H3 -0.61 -0.70 2.02; N4 -1.22 1.75 1.26; H5 -2.12 1.63 1.75; Co(s) -0.99 0.60 -0.34; Si(s) 1.03 -0.57 0.01; Si(s) -0.97 2.98 0.10"}}, "notes": ["No barrier was sought between the gas and its adsorbed state."], "run_times": ["a search for a fragment's poses with the learned potential PET-MAD (113 atoms): 260 s on 16 vCPUs (AMD EPYC).", "a search for a step's saddles with the learned potential PET-MAD (113 atoms): 2,238 s on 16 vCPUs (AMD EPYC).", "rev-vdW-DF2 search for a saddle and its ends in our DFT code, with the learned potential PET-MAD choosing the steps (113 atoms): 531 s on 16 vCPUs (AMD EPYC).", "rev-vdW-DF2 relaxation of a slab in our DFT code (108 atoms): 32 s on 16 vCPUs (AMD EPYC).", "rev-vdW-DF2 single point on a slab in our DFT code, with a search for lower electronic states, 3 runs (108 to 113 atoms): 19 to 417 s each on 16 vCPUs (AMD EPYC).", "r²SCAN+rVV10 single point on a slab in our DFT code, with a search for lower electronic states, 2 runs (108 to 113 atoms): 115 to 276 s each on 16 vCPUs (AMD EPYC, Intel Xeon).", "optB88-vdW single point on a slab in our DFT code, with a search for lower electronic states, 2 runs (108 to 113 atoms): 45 to 87 s each on 16 vCPUs (AMD EPYC).", "RPBE single point on a slab in our DFT code, with a search for lower electronic states, 2 runs (108 to 113 atoms): 34 to 61 s each on 16 vCPUs (AMD EPYC).", "searches for saddles and their ends with a learned potential, and not DFT (113 atoms): 11 s on one shared H100.", "rev-vdW-DF2 force constants of an adsorbate by finite differences in our DFT code (113 atoms): 767 s on 16 vCPUs (AMD EPYC)."]}